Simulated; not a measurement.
{"formula": "Ba5Mo2N7", "space_group": "P-1", "property": "relaxed structure and formation energy", "method": {"name": "r²SCAN", "program": "dft", "known_error": "On compounds other than oxides and halides in our tests, it missed measured formation enthalpies by 0.06 eV per atom and volumes by 1.6% on average. Its competing phases and elements may have used any of our builds. Put on one zero, their energies agreed within 0.13 meV per atom in nine of ten, but about one magnetic run in fifty ended in another state."}, "notes": ["A learned potential took the relaxation's first steps, and DFT finished it. No distortion of lower symmetry was looked for, except any that an order of spins or orbitals brings, so the crystal may be unstable against one.", "The hull is built from a list of measured and predicted phases of these elements, in the same method. Most of those were relaxed by a learned potential and then loosely by DFT, which in a few left the potential's cell as it was.", "In our tests the cohesive energies of 22 transition metals missed by 0.4 eV per atom on average, and a compound carries its elements' errors in proportion.", "A label such as Ba1 counts that element's sites, in the structure's order.", "The formation energy is relative to bcc Ba, bcc Mo and N₂ molecules.", "Our list of phases has no other structure of this formula, so none was compared."], "structure": {"cell": {"a": 6.769, "b": 9.646, "c": 9.748, "alpha": 65.06, "beta": 82.56, "gamma": 90.28}, "sites": [["Ba", "2i", 0.0997, 0.2116, 0.4171], ["Ba", "2i", 0.2039, 0.4124, 0.6526], ["Ba", "2i", 0.2303, 0.0094, 0.0683], ["Ba", "2i", 0.361, 0.5855, 0.1693], ["Ba", "2i", 0.3867, 0.8399, 0.7361], ["Mo", "2i", 0.0767, 0.3633, 0.0232], ["Mo", "2i", 0.3815, 0.7848, 0.4073], ["N", "2i", 0.0524, 0.557, 0.832], ["N", "2i", 0.0785, 0.7936, 0.9755], ["N", "2i", 0.1649, 0.67, 0.3975], ["N", "2i", 0.272, 0.9429, 0.4496], ["N", "2i", 0.3289, 0.3075, 0.066], ["N", "2i", 0.4515, 0.1403, 0.7818], ["N", "2i", 0.4793, 0.3368, 0.4349]], "relaxed_in": "r²SCAN", "before_relaxation": {"source": "a guess, made by putting other elements into another crystal's structure, and relaxing or resizing it with learned potentials", "space_group": "P-1", "cell": {"a": 6.769, "b": 9.656, "c": 9.706, "alpha": 64.86, "beta": 82.93, "gamma": 89.65}, "sites": [["Ba", "2i", 0.0999, 0.2082, 0.4196], ["Ba", "2i", 0.2015, 0.412, 0.6514], ["Ba", "2i", 0.2329, 0.0106, 0.0655], ["Ba", "2i", 0.3614, 0.5831, 0.1722], ["Ba", "2i", 0.3888, 0.8434, 0.7374], ["Mo", "2i", 0.0754, 0.3639, 0.0226], ["Mo", "2i", 0.3817, 0.7842, 0.4105], ["N", "2i", 0.0425, 0.555, 0.8306], ["N", "2i", 0.0785, 0.7931, 0.9743], ["N", "2i", 0.1645, 0.6717, 0.3991], ["N", "2i", 0.2739, 0.9435, 0.4521], ["N", "2i", 0.3295, 0.3088, 0.0594], ["N", "2i", 0.4518, 0.1389, 0.7782], ["N", "2i", 0.4775, 0.3393, 0.4298]]}}, "values": {"formation_energy_eV_per_atom": -1.064, "energy_above_hull_meV_per_atom": 0, "cohesive_energy_eV_per_atom": 4.99, "band_gap_eV": 1.08, "gap_is_direct": true, "least_direct_gap_eV": 1.08, "density_g_per_cm3": 5.68, "volume_Å3_per_atom": 20.39, "magnetic_order": "none", "dimensions_of_bonding": 3, "is_polar": false, "nearest_neighbours_Å": {"Mo–N": 1.83, "Ba–N": 2.72}, "neighbours": {"Ba1": "6 N (5 at 2.76 to 2.95 and 1 at 3.30 Å)", "Ba2": "7 N (6 at 2.72 to 3.01 and 1 at 3.58 Å) and 3 Mo (1 at 3.43, 1 at 3.47 and 1 at 3.52 Å) [1 more N at 3.93 Å]", "Ba3": "7 N (5 at 2.75 to 2.94 and 2 at 3.46 to 3.55 Å) and 2 Mo at 3.39 and 3.44 Å", "Ba4": "7 N at 2.73 to 3.25 Å", "Ba5": "7 N at 2.76 to 3.27 Å", "Mo1": "4 N at 1.83 to 2.03 Å [MoN₄ tetrahedron, uneven bonds, angles 95 to 118°]", "Mo2": "4 N (3 at 1.87 and 1 at 1.88 Å) [MoN₄ tetrahedron, angles 106 to 112°]", "N1": "2 Mo at 1.99 and 2.03 Å (85° apart) and 4 Ba at 2.77 to 3.27 Å", "N2, N3 and N4": "1 Mo at 1.83 to 1.87 Å and 5 Ba (4 at 2.72 to 3.00 and 1 at 3.46 to 3.58 Å)", "N5, N6 and N7": "1 Mo at 1.84 to 1.88 Å and 5 Ba at 2.73 to 3.30 Å"}, "shortest_distances_of_other_pairs_Å": {"Mo–Mo": 2.72, "Ba–Ba": 3.58}, "lowest_mixture_of_other_formulas": [{"formula": "Ba3MoN4", "space_group": "Pbca", "share_of_atoms": 0.952, "formation_energy_eV_per_atom": -1.083, "structure_is_from": "the Materials Project"}, {"formula": "Mo5N6", "space_group": "P6_3/mcm", "share_of_atoms": 0.044, "formation_energy_eV_per_atom": -0.595, "structure_is_by_analogy": true}, {"formula": "Mo", "share_of_atoms": 0.004}], "energy_above_that_mixture_meV_per_atom": -6}, "notes_on_the_results": {"notes": ["Through its 6 to 7 N, each Ba shares faces with 1 to 3 Ba and 0 to 1 Mo, edges with 6 to 9 Ba and 1 to 3 Mo, and corners with 5 to 9 Ba and 2 to 3 Mo. Through its 4 N, Mo1 shares edges with 6 Ba and 1 Mo, and corners with 6 Ba. Through its 4 N, Mo2 shares a face with 1 Ba, edges with 6 Ba, and corners with 5 Ba.", "The relaxed crystal is itself among the listed phases, one built by analogy with a form of Sr₅Mo₂N₇.", "No moments survive from a start with parallel spins.", "The band gap is direct, at the zone-boundary point k = (0.5, 0, 0.5). Here k is in the reciprocal axes of the conventional cell.", "At its size, the gap in r²SCAN is typically 20 to 40% too narrow, by our tests, and can be under half the real one."]}, "run_times": {"relaxation_and_ground_state": ["The learned potential PET-MAD, first guess at the structure, which DFT may not use (28 atoms): 16 s on 4 vCPUs (AMD EPYC).", "r²SCAN single point, 2 runs (28 atoms): 19 s (24 k-points, spin-polarised) and 20 s (80 k-points) on 16 vCPUs (AMD EPYC).", "r²SCAN relaxation (28 atoms, 24 k-points, 5 steps): 21 s on 16 vCPUs (AMD EPYC).", "r²SCAN single point with band energies, 2 runs (28 atoms, 24 k-points): 22 s (bands at 46 k-points) and 23 s (bands at 77 k-points) on 16 vCPUs (AMD EPYC).", "Together these used 29 vCPU-minutes."]}}